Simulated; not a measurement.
{"formula": "CaMgSi2P4", "space_group": "I-4", "property": "band gap under pressure", "method": {"name": "r²SCAN, from cells of slightly less and more volume with the shape and atoms relaxed, at 0 K", "program": "dft", "known_error": "In our tests of r²SCAN on nine mostly stiff crystals without moments, the gap's dE/d ln V was on average 1.0 eV from the measured one and its dE/dP 7 meV per GPa, though a soft crystal's error per GPa can be many times that."}, "notes": ["The remaining notes are on the crystal's structure and ground state.", "The gap in r²SCAN is typically 20 to 30% too narrow, by our tests."], "caution": "Some of these results are doubtful; see the notes after them.", "structure": {"cell": {"a": 6.256, "c": 8.685}, "sites": [["Ca", "2a", 0, 0, 0], ["Mg", "2c", 0, 0.5, 0.25], ["Si", "2b", 0, 0, 0.5], ["Si", "2d", 0, 0.5, 0.75], ["P", "8g", 0.187, 0.2361, 0.6356]], "relaxed_in": "r²SCAN", "starting_structure": "a calculated one from the Open Quantum Materials Database"}, "values": {"gap_slope_with_pressure_meV_per_GPa": null, "gap_slope_with_log_volume_eV": null, "least_direct_gap_slope_with_log_volume_eV": -0.17, "hydrostatic_bulk_modulus_GPa": 46.7}, "ground_state": {"method": "r²SCAN", "program": "dft", "energy_above_hull_meV_per_atom": 65, "band_gap_eV": 1.64, "magnetic_order": "none"}, "notes_on_the_results": {"notes": ["With 2% less and more volume (steps of 0.02 in ln V), and the shape and atoms relaxed, the pressure changes by +0.96 and −0.91 GPa, which is a bulk modulus of 46.7 GPa. Each 1% of volume changes a by −0.06% and c by 1.11%.", "The r²SCAN gap changes by −33 meV when squeezed and by +24 meV when stretched. Those make no single slope. The squeezed side alone gives a dE/d ln V of 1.67 eV and the stretched side 1.21, and neither counts as a result.", "The least direct gap changes by 0 meV when squeezed and by −6 meV when stretched, so its dE/d ln V is −0.17 eV and its dE/dP is 3.6 meV per GPa. The two sides differ, so that slope is rough.", "In this method a strain lowers the structure's energy, so it is mechanically unstable, and these results are for it with its symmetry kept.", "A slope of under 1 eV in the volume is within the method's error, so even its sign is unsure."]}, "run_times": {"this_property": ["r²SCAN relaxation in a fixed cell, 5 runs (8 atoms, 6×6×6 k-mesh): from 6 s (1 step) to 10 s (4 steps) on 16 vCPUs (AMD EPYC), summing to 38 s.", "r²SCAN single point with band energies, 3 runs (8 atoms, 4×4×4 k-mesh, bands at 45 k-points): 8 to 10 s each on 4 vCPUs (AMD EPYC), summing to 27 s.", "Together these used 12 vCPU-minutes."]}}